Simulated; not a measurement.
{"formula": "RaAm(PO4)2", "space_group": "C2/c", "property": "effective masses", "method": {"name": "r²SCAN without spin–orbit coupling or phonons, as the bare bands' conductivity masses, averaged over each edge's carriers at 300 K", "program": "The DFT code and BoltzTraP2 26.3.1"}, "notes": ["A carrier's mass is the harmonic mean over directions.", "The distance to the next band is the least at one k-point, among the states within 0.1 eV of the edge.", "A density-of-states mass is that of one band with both spins which would hold as many carriers.", "The moments are held in their order, which a real crystal may have lost at 300 K. Another order, even of nearly the same energy, can halve or double a heavy mass.", "Values are capped at 50 mₑ. A heavier mass is only rough, and the interpolation's noise can make it far too light.", "In reality an actinide's 5f bands are much changed by spin–orbit coupling and by correlation, which are left out, so the figures for any edge that is made of them are only a rough guide.", "Coordinates of k are in the reciprocal axes of the conventional cell.", "The remaining notes are on the crystal's structure and ground state.", "Nearly all the compounds of Am and Ra from which the hull is built are copies of like elements' compounds, so a missing competing phase is likelier than usual.", "A partly filled 5f shell has several states in r²SCAN, and a calculation can end in one that is up to 0.1 eV per atom above the lowest, with another gap and another ranking of the magnetic orders. In our tests against measurement, r²SCAN bound trivalent americium too weakly, by about 0.8 eV for each Am atom, and tetravalent by 0.4. So it can make americium divalent where it really isn't.", "r²SCAN puts the filled 5f levels of americium too high and the empty ones too low, so the real gap may be much wider than r²SCAN's, as it was by 1.5 to 2 eV in our tests of three dioxides.", "r²SCAN can choose the wrong magnetic order, or give one to a crystal that really has none."], "caution": "Some of these results are doubtful; see the notes after them.", "values": {"electron_mass_mₑ": 5.8, "electron_masses_by_direction_mₑ": {"along c": 3.0, "along b": 6.0, "normal to the bc plane": "over 50"}, "electron_density_of_states_mass_mₑ": 6.5, "effective_density_of_conduction_states_at_300_K_per_cm3": 4.1e+20, "conduction_bottom_at": "Γ", "distance_to_the_next_conduction_band_of_its_spin_eV": 0.0, "distance_to_the_conduction_bottom_of_the_other_spin_eV": 2.09, "hole_mass_mₑ": 14, "hole_masses_by_direction_mₑ": {"at 4° from c": 5.9, "at 4° from the normal to the bc plane": 34, "along b": "over 50"}, "hole_density_of_states_mass_mₑ": 9.1, "effective_density_of_valence_states_at_300_K_per_cm3": 6.9e+20, "valence_top_at": "near k = (1, 0.2, 0)", "distance_to_the_next_valence_band_of_its_spin_eV": 0.0, "distance_to_the_valence_top_of_the_other_spin_eV": 0.46}, "structure": {"cell": {"a": 13.124, "b": 5.345, "c": 9.363, "beta": 103.03}, "sites": [["Ra", "4c", 0.25, 0.25, 0], ["Am", "4e", 0, 0.1924, 0.25], ["P", "8f", 0.0871, 0.2572, 0.6129], ["O", "8f", 0.0285, 0.1908, 0.9104], ["O", "8f", 0.1133, 0.4896, 0.1901], ["O", "8f", 0.1216, 0.272, 0.4652], ["O", "8f", 0.1455, 0.0398, 0.7069]], "relaxed_in": "r²SCAN", "starting_structure": "a guess, made by putting other elements into another crystal's structure, with its cell estimated from like compounds, by learned potentials and a fit to DFT's volumes"}, "ground_state": {"method": "r²SCAN", "program": "dft", "energy_above_hull_meV_per_atom": 0, "magnetic_order": "ferromagnetic", "kind_of_order_is_decided_in_this_method": false}, "notes_on_the_results": {"notes": ["Electrons, whose edge lies at Γ: 2.99 mₑ along c, 5.97 along b and 63 normal to the bc plane, with a harmonic mean of 5.79. Their density-of-states mass, that of one band with both spins which would hold as many carriers as all their valleys do, is 6.49 mₑ. At the edge's own wavevector, the next band of its spin lies 0.29 eV higher. Among the states within 0.1 eV of the edge, that vertical distance falls to zero. The other spin's edge lies about 2.09 eV higher.", "Holes, whose edge lies at a point near k = (1, 0.2, 0): 5.88 mₑ at 4° from c, 34.3 at 4° from the normal to the bc plane and 68 along b, with a harmonic mean of 14.0. Their density-of-states mass, that of one band with both spins which would hold as many carriers as all their valleys do, is 9.11 mₑ. At the edge's own wavevector, the next band of its spin lies 0.15 eV lower. Among the states within 0.1 eV of the edge, that vertical distance falls to zero. The other spin's edge lies about 0.46 eV lower.", "HSE06 puts the valence top at zone-boundary point k = (1, 0, 0), so the holes' masses may differ from these.", "The gap of these bands, 0.59 eV, is well under HSE06's, 2.03, so their edges may be other states than the real ones, or have other shapes.", "The remaining notes are on the crystal's structure and ground state.", "The ground state's moments on americium are the spins alone, without the orbital moments that spin–orbit coupling brings. The real moments on americium, and their order, may be quite different, or they may vanish.", "The magnetic order is undecided, since the lowest states are too close to rank with confidence."], "on_the_method": {"known_error": "We have no test on magnets or on bands as narrow as its electrons' and holes', whose masses depend strongly on the functional, and whose real carriers often hop as small polarons."}}, "run_times": {"this_property": ["r²SCAN single point with band energies, 5 runs (24 atoms, 120 k-points, spin-polarised): from 1.7 min (bands at 57 k-points) to 4.0 min (bands at 320 k-points) on 16 vCPUs (Intel Xeon), summing to 14 min.", "BoltzTraP2, band interpolation and Boltzmann transport (24 atoms, 13 bands, 428 irreducible k-points): 10 s on 4 vCPUs (AMD EPYC).", "Together these used 3.9 vCPU-hours."]}}